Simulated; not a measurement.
{"formula": "Sr5P3", "space_group": "P6_3/mcm", "property": "electric field gradients and quadrupole couplings", "method": {"name": "r²SCAN+rVV10", "program": "dft", "known_error": "In our tests on 74 crystals, none a known magnet or with a U, 83 quadrupole couplings lay typically 10% from the measured ones, but small ones can be far off, and in four salts with nearly degenerate d orbitals Fe's Mössbauer splittings were mostly 1.6 to 3 times too large."}, "notes": ["The gradients are for atoms at rest. Vzz is the tensor's principal value of largest size. A coupling is the size of eQVzz/h, for the isotope's tabulated quadrupole moment Q (Stone, IAEA, INDC(NDS)-0833, 2021). A site's number counts its element's sites in the structure's order.", "The gradients are those of the magnetic state, whose order, uneven filling of the orbitals or slight distortion can give a site a gradient or an asymmetry that the structure's symmetry forbids. Where it makes a site's atoms differ, the largest is given. An NQR line leaves out the hyperfine field of that order, which would split it."], "caution": "Some of these results are doubtful; see the notes after them.", "structure": {"cell": {"a": 8.774, "c": 7.097}, "sites": [["Sr", "4d", "1/3", "2/3", 0], ["Sr", "6g", 0.2562, 0, 0.25], ["P", "6g", 0.609, 0, 0.25]], "relaxed_in": "r²SCAN+rVV10", "starting_structure": "a calculated one, made by putting other elements into a structure from the Materials Project or the Crystallography Open Database and relaxing it with the learned potential PET-OMat"}, "values": {"sites": {"Sr1": {"Vzz_1e21_V_per_m2": 1.46, "asymmetry": 0.0, "Vzz_axis": "along c (towards a neighbouring Sr)", "isotope": "87Sr", "quadrupole_coupling_size_MHz": 10.8, "highest_NQR_line_MHz": 1.79}, "Sr2": {"Vzz_1e21_V_per_m2": -7.58, "asymmetry": 0.74, "Vzz_axis": "at right angles to c (towards a neighbouring P)", "isotope": "87Sr", "quadrupole_coupling_size_MHz": 55.9, "highest_NQR_line_MHz": 8.89}, "P": {"Vzz_1e21_V_per_m2": 2.14, "asymmetry": 0.69}}}, "ground_state": {"method": "r²SCAN+rVV10", "program": "dft", "energy_above_hull_meV_per_atom": 0, "magnetic_order": "ferromagnetic", "kind_of_order_is_decided_in_this_method": false}, "notes_on_the_results": {"notes": ["At P, a coarser mesh of k-points may change the gradient by up to a quarter, or by 0.04 × 10²¹ V/m² where it is small.", "The remaining notes are on the crystal's structure and ground state.", "Learned potentials relaxed some other structures of this formula and put them higher, and DFT didn't calculate them, so one may still be lower.", "The magnetic order is undecided, since a rougher run with opposed spins, which are slight within the atomic spheres, ended near or below parallel spins and wasn't followed up. DFT often gives a metal weak moments that the real one lacks, so this one's may not be real.", "The ground state's bands, in r²SCAN+rVV10, touch or overlap only slightly, and that functional can close a real gap."]}, "run_times": {"this_property": ["r²SCAN+rVV10 single point with electric field gradients, 2 runs (16 atoms, spin-polarised): 41 s (252 k-points) and 52 s (576 k-points) on 16 vCPUs (AMD EPYC)."]}}